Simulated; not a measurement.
{"formula": "SrSO4", "space_group": "Pnma", "property": "an error bar on a formation energy", "method": {"name": "BEEF-vdW's ensemble, starting from the crystal as relaxed in r²SCAN", "program": "VASP 6.6.1", "settings": {"compare": "elements"}, "run_in": "BEEF-vdW", "as_run": ["Energies in BEEF-vdW, by VASP. Each spread is one standard deviation over its ensemble of functionals, with the structures and densities held.", "The crystal was relaxed again in BEEF-vdW, and its volume grew by 6.5%."], "by_quantity": ["formation energy: BEEF-vdW, with its ensemble's spread"], "in_general": "The crystal, its elements and competing phases are relaxed in BEEF-vdW, a trained functional with an ensemble of variants (Wellendorff et al., 2012). Of our 124 nonmagnetic compounds, 65% had a measured enthalpy within one spread. BEEF-vdW's formation enthalpies were 0.18 eV per atom too shallow for insulators, 0.12 for carbides, nitrides and borides, and about right for intermetallics. The spread misses errors that all variants share, as in NiO. VASP gives the energies, their parts, forces and stresses, and ASE makes the ensemble's members from the parts. Our own scripts step the structures to their minima, take differences between phases, and work out the members' spread and shares."}, "notes": ["Energies in BEEF-vdW, by VASP. Each spread is one standard deviation over its ensemble of functionals, with the structures and densities held.", "It wasn't set against any competing phase."], "values": {"formation_energy_in_BEEF-vdW_in_eV_per_atom": -2.23, "spread_of_the_formation_energy_over_BEEF-vdW's_ensemble_in_eV_per_atom": 0.172}, "structure": {"cell": {"a": 8.361, "b": 5.353, "c": 6.884}, "sites": [["Sr", "4c", 0.1838, 0.25, 0.1572], ["S", "4c", 0.0629, 0.25, 0.6842], ["O", "4c", 0.1952, 0.25, 0.5421], ["O", "4c", 0.4057, 0.25, 0.9095], ["O", "8d", 0.0781, 0.0249, 0.8104]], "relaxed_in": "r²SCAN", "starting_structure": "a measured one from the Crystallography Open Database"}, "notes_on_the_results": {"notes": ["The crystal was relaxed again in BEEF-vdW, and its volume grew by 6.5%.", "Formation energy: −2.230 eV per atom, with a spread of 0.172, from fcc Sr (space group Fm-3m), orthorhombic S₈ (space group Fddd) and O₂ molecules."], "on_the_method": {"uncertainty_of_the_calculation": {"formation energy": "0.17 eV per atom"}}}, "run_times": {"this_calculation": ["VASP, BEEF-vdW single point, 2 runs (24 atoms): 36 s (24 k-points, light settings) and 86 s (72 k-points) on 32 vCPUs (Intel Xeon).", "The learned potential PET-OMat, finite-difference Hessian to precondition DFT's relaxation (24 atoms): 11 s on 4 vCPUs (AMD EPYC).", "VASP, BEEF-vdW relaxation (24 atoms, 24 k-points, 4 steps): 4.3 min on 32 vCPUs (AMD EPYC).", "VASP, BEEF-vdW single point with its error ensemble, 2 runs: 2.2 min (24 atoms, 72 k-points) and 2.8 min (32 atoms, 32 k-points) on 32 vCPUs (AMD EPYC).", "VASP, BEEF-vdW single point with its error ensemble, 2 runs: 16 s (1 atom, 2,000 k-points) and 4.4 min (2 atoms, 1 k-point, spin-polarised) on 16 vCPUs (AMD EPYC).", "Together these used 7.3 vCPU-hours."]}}